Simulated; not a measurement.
{"formula": "CaSnRuO6", "space_group": "P-31c", "property": "magnetocrystalline anisotropy and orbital moments", "method": {"name": "r²SCAN with spin–orbit coupling, by second variation with a local stand-in for r²SCAN's exchange–correlation kernel in the spins' response", "program": "dft", "known_error": "On 20 ferromagnetic metals in our tests, given their measured structures and orders, it had the measured easy direction for 15 and the anisotropy constant within a factor of two for 10, but another order can reverse its sign."}, "notes": ["These values belong to the calculated collinear order, which may well not be the real one, and another order would have others.", "The finest k-mesh has 1,568 points, with 134 empty bands and a smearing of 0.1 eV.", "The remaining notes are on the crystal's structure and ground state.", "Without a U, r²SCAN can turn an insulating oxide or halide with moments into a metal.", "The magnetic orders were compared without spin–orbit coupling, which is strong on Ru, and can change which is lowest.", "r²SCAN can give a metal moments that are too large, or that the real one lacks, and can choose the wrong order."], "caution": "The crystal's structure or ground state is in some doubt; see the notes after the results.", "structure": {"cell": {"a": 5.274, "c": 9.799}, "sites": [["Ca", "2b", 0, 0, 0], ["Sn", "2c", "1/3", "2/3", 0.25], ["Ru", "2d", "2/3", "1/3", 0.25], ["O", "12i", 0.0206, 0.3776, 0.6405]], "relaxed_in": "r²SCAN", "starting_structure": "a calculated one from the Alexandria database"}, "values": {"anisotropy_constant_MJ_per_m3": null}, "ground_state": {"method": "r²SCAN", "program": "dft", "energy_above_hull_meV_per_atom": 107, "magnetic_order": "ferromagnetic"}, "notes_on_the_results": {"notes": ["None of the figures below is given as a value, since it is an oxide or a halide that comes out as a metal, which is often false and then spoils the anisotropy.", "Spin–orbit coupling is added to the collinear state by second variation. In r²SCAN the spin moments within atomic spheres are Ru 1.12, O 0.06 μB. The net spin moment gives μ₀M = 0.20 T.", "The easy axis comes out as c. Spins at right angles to it, along [1 −1 0], cost 0.088 meV per magnetic atom more, so K = 0.120 MJ/m³, to within about 0.094 from the k-points and their smearing.", "Orbital moments within atomic spheres, in second variation, with the spins along c and then along [1 −1 0], and positive where parallel to the atom's spin: Ru −0.047 and −0.059 μB.", "The remaining notes are on the crystal's structure and ground state.", "The Ru ions lie on a symmetry axis and, by a rough count from the net moment, may have their d level partly filled. Uniform strains that split it led to no clearly lower state, but no run started from a Jahn–Teller distortion that alternates from ion to ion. So r²SCAN could have missed a gap that needs such a distortion, or an order of the orbitals or charges."]}, "run_times": {"this_property": ["r²SCAN single point with force-theorem magnetic anisotropy, 2 runs (18 atoms, 196 k-points, spin-polarised): 41 s and 2.0 min (1,568-point k-mesh for the non-self-consistent bands) on 16 vCPUs (AMD EPYC).", "pymatgen, Ewald sums of magnetic dipoles: 1 s on 4 vCPUs (AMD EPYC).", "Together these used 42 vCPU-minutes."]}}